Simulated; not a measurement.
{"formula": "ScTaO4", "space_group": "P2/c", "property": "phonon spectrum", "method": {"name": "harmonic phonons by finite displacements in r²SCAN", "program": "The DFT code for the forces and phonopy 4.13 for the interpolation, with our own scripts for the force constants and sums", "known_error": "In our tests of r²SCAN on insulators without moments, the highest optical frequency at Γ, without any longitudinal shift, was typically 1.3% from the measured one (91 crystals) and the entropy at 298 K 1.2% (62), with nine in ten within about 6 and 4%, but one soft polar mode was 30% too low."}, "notes": ["The force constants are from frozen waves at 10 distinct wavevectors, on a superlattice that is at least 13 Å across.", "The LO–TO splitting is from Born charges and ε∞ found by perturbation theory with r²SCAN.", "The optical frequencies at Γ are without the shift of the longitudinal modes.", "The sums over the modes are given whether or not the crystal survives to each temperature, and leave out anharmonicity and thermal expansion.", "An instability between the calculated wavevectors could be missed, as could a weak one to a uniform strain.", "The Debye temperature is that of a Debye spectrum with the same mean frequency, and can lie far from the usual one, which rests on the sound waves.", "The dispersion's lines are in the reciprocal axes of the conventional cell, and run from Γ up to the wave that doubles the primitive cell. A point with * is interpolated, which is least sure for the lowest branches, and can make a real mode imaginary. At ζ = 0 the longitudinal modes have their shift for that direction.", "Wavevectors q are in the reciprocal axes of the conventional cell.", "The values leave out spin–orbit coupling.", "The remaining notes are on the crystal's structure and ground state.", "In a wide-gap oxide of Ti, V, Nb, Ta, Mo or W, the gap in r²SCAN is typically 0 to 15% below the measured edge of absorption, by our tests."], "caution": "The crystal's structure or ground state is in some doubt; see the notes after the results.", "structure": {"cell": {"a": 4.807, "b": 5.69, "c": 5.11, "beta": 91.42}, "sites": [["Sc", "2e", 0, 0.1771, 0.25], ["Ta", "2f", 0.5, 0.6778, 0.25], ["O", "4g", 0.2358, 0.1159, 0.5944], ["O", "4g", 0.2824, 0.3932, 0.0646]], "relaxed_in": "r²SCAN", "starting_structure": "a calculated one from the Materials Project"}, "values": {"has_imaginary_modes": false, "highest_frequency_cm-1": 835, "optical_frequencies_at_gamma_cm-1": [116, 131, 166, 180, 198, 218, 232, 233, 237, 274, 290, 293, 296, 304, 339, 358, 365, 370, 405, 420, 429, 453, 480, 484, 520, 540, 602, 612, 628, 629, 661, 780, 831], "highest_longitudinal_frequency_at_gamma_cm-1": 835, "frequencies_at_zone_boundary_cm-1": {"q = (0, 1/2, 0)": [64, 78, 109, 126, 130, 171, 197, 201, 226, 246, 253, 260, 272, 284, 293, 307, 321, 335, 375, 377, 386, 395, 426, 453, 461, 470, 510, 538, 545, 606, 630, 659, 670, 692, 826, 828], "q = (1/2, 1/2, 0)": [78, 86, 110, 125, 149, 180, 190, 203, 232, 234, 251, 264, 266, 285, 296, 304, 305, 324, 362, 385, 402, 414, 421, 427, 446, 469, 474, 526, 585, 605, 617, 625, 636, 771, 806, 827], "q = (1/2, 0, 0)": [87, 101, 104, 139, 154, 177, 208, 217, 220, 223, 240, 244, 260, 266, 287, 319, 322, 326, 331, 349, 378, 442, 450, 454, 459, 479, 495, 519, 539, 585, 613, 623, 670, 796, 826, 827], "q = (0, 0, 1/2)": [89, 89, 117, 117, 139, 139, 202, 202, 217, 217, 243, 243, 279, 279, 313, 313, 326, 326, 363, 363, 397, 397, 426, 426, 462, 462, 514, 514, 581, 581, 624, 624, 746, 746, 804, 804], "q = (1/2, 0, 1/2)": [89, 89, 103, 103, 165, 165, 176, 176, 234, 234, 266, 266, 283, 283, 295, 295, 337, 337, 339, 339, 400, 400, 443, 443, 461, 461, 515, 515, 546, 546, 608, 608, 737, 737, 810, 810], "q = (0, 1/2, 1/2)": [96, 96, 135, 135, 170, 170, 210, 210, 222, 222, 244, 244, 277, 277, 293, 293, 346, 346, 358, 358, 407, 407, 428, 428, 488, 488, 507, 507, 549, 549, 620, 620, 740, 740, 812, 812], "q = (1/2, 1/2, 1/2)": [104, 104, 116, 116, 140, 140, 174, 174, 233, 233, 267, 267, 279, 279, 293, 293, 345, 345, 375, 375, 399, 399, 435, 435, 470, 470, 499, 499, 549, 549, 614, 614, 727, 727, 805, 805]}, "dispersion_cm-1": {"(ζ, 0, 0)": {"ζ = 0": [0, 0, 0, 116, 131, 166, 188, 198, 219, 232, 237, 273, 274, 291, 293, 296, 304, 339, 365, 370, 398, 405, 420, 429, 478, 480, 520, 537, 540, 612, 628, 629, 661, 780, 825, 831], "ζ = 1/4*": [56, 60, 106, 117, 133, 176, 198, 201, 221, 224, 235, 260, 280, 281, 294, 303, 311, 315, 361, 373, 375, 418, 433, 436, 482, 489, 513, 520, 536, 591, 620, 641, 657, 785, 820, 832], "ζ = 1/2": [87, 101, 104, 139, 154, 177, 208, 217, 220, 223, 240, 244, 260, 266, 287, 319, 322, 326, 331, 349, 378, 442, 450, 454, 459, 479, 495, 519, 539, 585, 613, 623, 670, 796, 826, 827]}, "(0, ζ, 0)": {"ζ = 0": [0, 0, 0, 116, 131, 166, 180, 198, 218, 232, 233, 243, 274, 290, 293, 304, 339, 358, 365, 365, 370, 405, 429, 453, 480, 484, 513, 520, 591, 602, 628, 629, 661, 704, 825, 831], "ζ = 1/4*": [36, 51, 84, 115, 149, 150, 187, 203, 234, 235, 242, 252, 271, 288, 289, 310, 323, 353, 360, 371, 387, 398, 428, 453, 472, 477, 507, 531, 567, 603, 630, 649, 660, 701, 824, 832], "ζ = 1/2": [64, 78, 109, 126, 130, 171, 197, 201, 226, 246, 253, 260, 272, 284, 293, 307, 321, 335, 375, 377, 386, 395, 426, 453, 461, 470, 510, 538, 545, 606, 630, 659, 670, 692, 826, 828]}, "(0, 0, ζ)": {"ζ = 0": [0, 0, 0, 116, 131, 166, 187, 198, 226, 232, 233, 237, 274, 293, 296, 304, 339, 345, 365, 370, 405, 405, 420, 429, 473, 480, 520, 540, 564, 612, 628, 629, 661, 780, 782, 831], "ζ = 1/4*": [53, 59, 99, 134, 138, 149, 183, 191, 205, 220, 239, 267, 278, 281, 302, 308, 337, 343, 355, 366, 398, 405, 422, 424, 467, 483, 512, 522, 567, 596, 623, 631, 699, 773, 790, 821], "ζ = 1/2": [89, 89, 117, 117, 139, 139, 202, 202, 217, 217, 243, 243, 279, 279, 313, 313, 326, 326, 363, 363, 397, 397, 426, 426, 462, 462, 514, 514, 581, 581, 624, 624, 746, 746, 804, 804]}}, "density_of_states": {"bin_width_cm-1": 50, "percent_of_modes": [0, 5, 8, 8, 9, 11, 9, 8, 8, 7, 6, 4, 6, 2, 2, 2, 5]}, "mean_frequency_cm-1": 380, "mean_frequency_by_element_cm-1": {"Sc": 272, "Ta": 179, "O": 457}, "debye_temperature_of_the_mean_frequency_K": 729, "widest_gap_cm-1": 0, "zero_point_energy_meV_per_atom": 70.7, "vibrational_free_energy_meV_per_atom": {"50 K": 71, "100 K": 69, "200 K": 62, "298 K": 47, "600 K": -34, "1000 K": -195}, "vibrational_entropy_J_per_K_mol_atoms": {"50 K": 0.9, "100 K": 3.8, "200 K": 11.1, "298 K": 17.7, "600 K": 32.5, "1000 K": 44.6}, "isochoric_heat_capacity_J_per_K_mol_atoms": {"50 K": 2.2, "100 K": 6.8, "200 K": 14.4, "298 K": 18.6, "600 K": 22.9, "1000 K": 24.2}, "isochoric_specific_heat_at_298_K_J_per_g_K": 0.385, "mean_on_site_force_constant_N_per_m": {"Sc": 229, "Ta": 532, "O": 230}, "rms_displacement_along_one_axis_at_298_K_Å": {"Sc": 0.068, "Ta": 0.058, "O": 0.075}, "rms_displacement_along_one_axis_at_0_K_Å": {"Sc": 0.041, "Ta": 0.027, "O": 0.054}, "rms_displacement_by_axis_at_298_K_Å": {"Sc": {"a": 0.066, "b": 0.072, "c": 0.067}, "Ta": {"a": 0.06, "b": 0.058, "c": 0.056}, "O": {"a": 0.075, "b": 0.076, "c": 0.074}}}, "ground_state": {"method": "r²SCAN", "program": "dft", "energy_above_hull_meV_per_atom": 0, "magnetic_order": "none"}, "notes_on_the_results": {"notes": ["The zone's boundary is listed only where a wave doubles the cell. The softest mode there has 73% of its kinetic energy on Ta and 18% on Sc, and moves the atoms mostly along a.", "The spectrum has no gap wider than 6 cm⁻¹.", "The remaining notes are on the crystal's structure and ground state.", "Learned potentials relaxed some other structures of this formula and put them higher, and DFT didn't calculate them, so one may still be lower."]}, "run_times": {"this_property": ["r²SCAN single point, 21 runs (12 atoms, 96 k-points): 14 to 37 s each on 4 vCPUs, summing to 7.4 min.", "r²SCAN single point, 101 runs: from 7 s (24 atoms, 48 k-points) to 78 s (48 atoms, 24 k-points) on 16 vCPUs, summing to 32 min.", "r²SCAN DFPT permittivity and Born charges with their ground state (12 atoms, 72 k-points, 288-point k-mesh for the field's response in a reduced basis): 53 s on 16 vCPUs (AMD EPYC).", "phonopy, phonon spectrum and thermal properties from given force constants (12 atoms): 8 s on 4 vCPUs (Intel Xeon).", "phonopy, phonon density of states from given force constants (12 atoms): 4 s on 4 vCPUs (Intel Xeon).", "phonopy, phonon dispersion from given force constants (12 atoms): 2 s on 4 vCPUs (Intel Xeon).", "Together these used 9.3 vCPU-hours."]}}